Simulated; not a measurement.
{"formula": "Cs3PrEr2Te6", "space_group": "C2/m", "property": "band gap", "method": {"name": "HSE06, without phonons or spin–orbit coupling, but for the values that name the coupling", "program": "our DFT code", "known_error": "In our tests on six semiconductors with 4f electrons in the core, HSE06's gap was narrower than the measured one, mostly an edge of absorption, by 0.35 eV on average and by up to 0.6."}, "notes": ["HSE06's band edges were sought on its k-mesh, at points where the ground state's bands lie at or near their edges, and where its own levels pointed to a narrower gap. So a place that symmetry doesn't fix is usually taken from those bands, and is only rough.", "Real 4f levels can lie within the gap, and absorb light below it.", "Coordinates of k are in the reciprocal axes of the conventional cell.", "The remaining notes are on the crystal's structure and ground state.", "Pr and Er are calculated as trivalent, with their 4f electrons held in the core, so those moments and levels are left out. Their PAW files are pslibrary's, regenerated with an added f projector that was set by agreement with VASP.", "The ground state's values with spin–orbit coupling are our DFT code's without it, plus the changes that VASP finds in r²SCAN, since our DFT code can't add it with our PAW files that hold 4f electrons in the core."], "caution": "The crystal's structure or ground state is in some doubt; see the notes after the results.", "structure": {"cell": {"a": 7.839, "b": 13.576, "c": 9.238, "beta": 106.44}, "sites": [["Cs", "2a", 0, 0, 0], ["Cs", "4g", 0, 0.3377, 0], ["Pr", "2d", 0, 0.5, 0.5], ["Er", "4h", 0, 0.1671, 0.5], ["Te", "4i", 0.2186, 0, 0.691], ["Te", "8j", 0.2369, 0.3275, 0.6931]], "relaxed_in": "r²SCAN+rVV10", "starting_structure": "a calculated one from the Alexandria database"}, "values": {"band_gap_eV": 1.89, "gap_type": "indirect", "valence_top_at": "Γ", "conduction_bottom_at": "zone-boundary point k = (0, 1, 0)", "least_direct_gap_eV": 2.5, "least_direct_gap_at": "near k = (0.5, 0.32, −0.46)", "band_gap_with_spin_orbit_eV": 1.59, "least_direct_gap_with_spin_orbit_eV": 2.37}, "ground_state": {"method": "r²SCAN+rVV10", "program": "our DFT code", "energy_above_hull_meV_per_atom": 4, "band_gap_eV": 1.52, "band_gap_with_spin_orbit_eV": 1.22, "magnetic_order_without_4f_moments": "none"}, "notes_on_the_results": {"notes": ["The gap with spin–orbit coupling is HSE06's, less the 0.30 eV that the coupling takes from the gap in VASP's r²SCAN on this structure. That is only an estimate, and may be too wide, since VASP's band edges weren't searched for. The least direct gap with it is estimated in the same way. The coupling can't be added in our DFT code, since our PAW files with 4f electrons in the core are only scalar-relativistic.", "The remaining notes are on the crystal's structure and ground state.", "The ground state's band edges weren't searched for again with spin–orbit coupling, so its gap with that may be too wide."]}, "run_times": {"this_property": ["Our DFT code, HSE06 single point with band energies (12 atoms, 3×3×3 k-mesh, bands at 8 k-points): 7.7 min on 16 vCPUs (Intel Xeon)."]}}